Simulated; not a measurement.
{"formula": "Ca4O(PO4)2", "space_group": "P2_1", "property": "piezoelectric response", "method": {"name": "r²SCAN, from the Berry phases and stresses of strained cells, the Born charges and the vibrations at Γ, at 0 K", "program": "dft", "known_error": "In our tests of r²SCAN on three crystals like wurtzite, d₃₃ was 2 to 20% from the measured one, and a soft crystal's coefficients, or those whose electrons' and atoms' parts largely cancel, can be much further off."}, "notes": ["The coefficients are the independent ones of one domain, in Voigt's notation, with x along a and y in the plane of a and b. e is for a held strain, and d for a free crystal. Both change sign in the inverted crystal.", "The remaining notes are on the crystal's structure and ground state.", "The gap in r²SCAN is typically 20 to 30% too narrow, by our tests."], "caution": "Some of these results are doubtful; see the notes after them.", "structure": {"cell": {"a": 6.999, "b": 11.944, "c": 9.432, "beta": 90.85}, "sites": [["Ca", "2a", 0.0133, 0, 0.3628], ["Ca", "2a", 0.0324, 0.7748, 0.8935], ["Ca", "2a", 0.2301, 0.2348, 0.4683], ["Ca", "2a", 0.248, 0.5098, 0.0127], ["Ca", "2a", 0.2583, 0.0395, 0.7436], ["Ca", "2a", 0.2708, 0.7312, 0.2526], ["Ca", "2a", 0.4675, 0.2297, 0.1027], ["Ca", "2a", 0.4867, 0.9848, 0.4127], ["P", "2a", 0.2319, 0.3229, 0.7852], ["P", "2a", 0.239, 0.008, 0.0895], ["P", "2a", 0.2368, 0.4726, 0.3198], ["P", "2a", 0.2904, 0.7571, 0.6248], ["O", "2a", 0.0425, 0.2985, 0.7064], ["O", "2a", 0.0797, 0.5491, 0.2612], ["O", "2a", 0.0825, 0.958, 0.9929], ["O", "2a", 0.096, 0.6955, 0.6263], ["O", "2a", 0.1653, 0.1172, 0.1596], ["O", "2a", 0.2089, 0.4347, 0.4745], ["O", "2a", 0.2288, 0.2952, 0.9446], ["O", "2a", 0.2309, 0.0592, 0.5099], ["O", "2a", 0.2476, 0.3655, 0.227], ["O", "2a", 0.2645, 0.6932, 0.0156], ["O", "2a", 0.2705, 0.4509, 0.774], ["O", "2a", 0.2901, 0.9293, 0.2137], ["O", "2a", 0.2891, 0.8419, 0.75], ["O", "2a", 0.3276, 0.8143, 0.4835], ["O", "2a", 0.3851, 0.2528, 0.7113], ["O", "2a", 0.4137, 0.0373, -0.0014], ["O", "2a", 0.4218, 0.5406, 0.314], ["O", "2a", 0.4585, 0.6748, 0.6578]], "relaxed_in": "r²SCAN", "starting_structure": "a measured one from the Crystallography Open Database"}, "values": {"largest_longitudinal_e_C_per_m2": 0.19, "largest_longitudinal_d_pC_per_N": 2.0, "largest_shear_d_pC_per_N": 4.9, "size_of_hydrostatic_d_pC_per_N": 0.3, "largest_longitudinal_g_mV_m_per_N": 21.3, "largest_thickness_coupling_k2_percent": 0.2, "largest_shear_thickness_coupling_k2_percent": 0.9, "largest_clamped_film_e31f_C_per_m2": 0.23, "largest_harvesting_figure_GPa": 0.55, "e_C_per_m2": {"e14": 0.07, "e16": -0.17, "e21": -0.14, "e22": 0.03, "e23": 0.0, "e25": -0.05, "e34": -0.06, "e36": 0.05}, "d_pC_per_N": {"d14": 2.1, "d16": -4.1, "d21": -1.1, "d22": 0.5, "d23": 0.3, "d25": -1.2, "d34": -1.6, "d36": 1.1}, "elastic_constants_GPa": {"C11": 169, "C12": 53.8, "C13": 56.5, "C22": 141, "C23": 42.4, "C33": 155, "C44": 37.7, "C55": 42.8, "C66": 42.3, "C15": 1.0, "C25": 1.8, "C35": 3.7, "C46": 1.5}}, "ground_state": {"method": "r²SCAN", "program": "dft", "energy_above_hull_meV_per_atom": 0, "magnetic_order": "none"}, "notes_on_the_results": {"notes": ["The longitudinal e is largest in size along (x, y, z) = (−0.81, 0.56, 0.14), at −0.19 C/m². Of that, +0.02 comes from the electrons with the atoms held, and −0.21 from the atoms' shifts.", "A plate's most nearly longitudinal thickness vibration has a coupling k² of up to 0.2%, with the plate's normal along (x, y, z) = (−0.78, 0.61, 0.14). Along it, the static permittivity with the cell held is 10.5, and the stiffness against stretching is 149 GPa. A shear thickness vibration's k² is up to 0.9%, with the normal along (x, y, z) = (−0.92, 0.00, 0.39). Its motion is along (x, y, z) = (0.00, 1.00, 0.00), with an e of 0.20 C/m² in size and a stiffness at zero field of 40.6 GPa. The static permittivity along that normal is 11.2.", "In a film that its substrate holds in the plane, the transverse coefficient e₃₁,f, which is the charge on its faces for a stretch in the plane, is up to 0.23 C/m² in size, with the film's normal along (x, y, z) = (−0.82, 0.53, 0.23). With that normal, e₃₁,f is +0.23 C/m² for a stretch along (x, y, z) = (0.43, 0.82, −0.38), against +0.03 for one across that. Of the +0.23, −0.03 comes from the electrons with the atoms held, and +0.26 from the atoms' shifts, to which the vibration at 60 cm⁻¹ (60% O and 36% Ca, by kinetic energy) gives +0.15. The harvesting figure e₃₁,f²/ε is up to 0.55 GPa, with the normal along (x, y, z) = (−0.83, 0.53, 0.17), where the film's relative permittivity is 10.6.", "In size, the largest longitudinal d is 2.0 pC/N, along (x, y, z) = (−0.81, 0.55, 0.20). The largest voltage coefficient g of a plate with electrodes on its faces, which is d over the free crystal's permittivity, both along its normal, is 21.3 mV m/N, along (x, y, z) = (−0.82, 0.56, 0.13). The largest shear coefficient of any cut is 4.9 pC/N in size, with the field along (x, y, z) = (−0.90, 0.00, 0.43), and the shear in a plane that contains the field. The hydrostatic coefficient, which is the polarisation that an equal pressure on all sides gives, is 0.3 pC/N in size. For a field along the polar axis, in whichever sense gives the larger result, the least of the three principal strain coefficients is −0.5 pC/N. That is no further from zero than its error of 0.8 pC/N, so its sign isn't settled."]}, "run_times": {"this_property": ["r²SCAN DFPT Γ-point phonons, permittivity and Born charges with their ground state (60 atoms, 12 k-points, further k-points of its own for the field's response): 6.9 min on 16 vCPUs (AMD EPYC).", "r²SCAN single point with Berry-phase polarisation, 9 runs (60 atoms, 36 k-points): 21 s to 1.8 min each on 16 vCPUs, summing to 6.9 min.", "Together these used 3.7 vCPU-hours."]}}